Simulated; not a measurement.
{"formula": "Y8FeAg2", "space_group": "C2/m", "property": "Bader charges", "method": {"name": "r²SCAN, with Bader's analysis of the density", "program": "our DFT code", "known_error": "In our tests on over 100 crystals, our DFT code's and VASP's mean charges of an element differed by 0.01 e in the median, and by about 0.3 e at most, in perchlorates, where our DFT code's match a calculation with all the electrons."}, "notes": ["Sites are numbered by element in the order of the structure's list, and are given only where an element's atoms differ by 0.05 e or more.", "A Bader charge is not an oxidation state: in a salt it's usually smaller, and in an alloy it also counts how the atoms share the space.", "Our own script averages the atoms' charges, and gives any maximum of the density on a bond between two like atoms of a non-metal or metalloid to those atoms.", "Electrons between the atoms, as in an electride, count as an atom's unless the density has a maximum there.", "The remaining notes are on the crystal's structure and ground state.", "r²SCAN puts the magnetic metals Cr, Fe and Co too low in energy beside many of their compounds, so one that has been made can seem unstable, most of all where that element is among its competing phases.", "r²SCAN can give a metal moments that are too large, or that the real one lacks, and can choose the wrong order."], "values": {"mean_charges_e": {"Y": 1.07, "Fe": -3.07, "Ag": -2.76}, "charges_of_unlike_sites_e": {"Y1": 0.88, "Y2": 1.23, "Y3": 1.13, "Y4": 1.06}, "mean_basin_volumes_Å3": {"Y": 22.2, "Fe": 42.5, "Ag": 41.1}}, "structure": {"cell": {"a": 17.591, "b": 5.249, "c": 6.933, "beta": 109.01}, "sites": [["Y", "4i", 0.0915, 0, 0.4401], ["Y", "4i", 0.1645, 0, 0.9685], ["Y", "4i", 0.304, 0, 0.6929], ["Y", "4i", 0.4706, 0, 0.2108], ["Fe", "2a", 0, 0, 0], ["Ag", "4i", 0.3171, 0, 0.29]], "relaxed_in": "r²SCAN", "starting_structure": "a guess, made by putting other elements into a known structure and scaling its cell"}, "ground_state": {"method": "r²SCAN", "program": "our DFT code", "energy_above_hull_meV_per_atom": 70, "magnetic_order": "antiferromagnetic"}, "run_times": {"this_property": ["Our DFT code, r²SCAN single point with Bader charges (22 atoms, 192 k-points, spin-polarised): 5.5 min on 16 vCPUs (AMD EPYC)."]}}